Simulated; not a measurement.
{"material": "amorphous Ga₁₂Se₇₄Te₁₄", "family": "selector and phase-change alloys", "design": {"base": "Se", "second": "Ga", "second_percent": 12, "third": "Te", "third_percent": 14, "fourth": null, "fourth_percent": 0}, "nominal_atomic_percent": {"Ga": 12.0, "Se": 74.0, "Te": 14.0}, "method": "One cell of this glass. A learned potential (a NEP) made a melt of about 100 atoms at 1400 K. The DFT code then cooled it on r²SCAN+rVV10's own forces, from 1200 to 300 K at 14 K/ps under 0.3 GPa, at Γ, with large-core PAW datasets, a cutoff of 300 eV, a smearing of 0.15 eV, steps of 10 fs and a loose convergence of the electrons. It then relaxed the atoms and the volume at 0 K, with its usual datasets. One cell's values scatter about the glass's. The load was chosen to bring six trial glasses near their measured densities when a learned potential cooled them. So fast a quench leaves more disorder than a real glass has, and the composition may really crystallise or unmix. The DFT code calculated the cells in r²SCAN+rVV10 at Γ, without spin. A cell counts as relaxed if no force is over 0.15 eV/Å. A learned potential proposes how the ions follow a strain or a field, and directions in which it slides are pinned. That can leave one cell's modulus a fifth too high. The moduli are Voigt's averages, an upper bound. Neighbours are counted within 0.4 Å of the sum of their covalent radii but not across four-membered rings, and their means are over the atoms. The mean bond length averages each kind of bond's median. The formation energy is from the elements' crystals, in the same build and at the same cutoff but on their own k-meshes, with no correction. The electrons' responses are plain r²SCAN's. ε∞ and the Born charges are by perturbation theory, on a shifted 2×2×2 mesh. The spectrum is the DFT code's, of independent electrons on a 2×2×2 mesh, with the empty bands raised by HSE06's shift. Tauc's line is fitted where α is 100,000 to 400,000 per cm. The index is at 1550 nm, from that spectrum alone. The index leaves out the defects' absorption, below the Tauc gap or under 0.25 eV in r²SCAN. From that cut up to the foot of the range of Tauc's fit, or to 0.2 eV above the cut if that is higher, ε₂ is capped by a curve of Tauc's form, (1 − cut/E)², which is scaled to meet the spectrum there, so that ε₂ falls to zero with no step. That shape is a choice. The cut, and the share of ε₂ that the cap keeps, are the whole glass's. A nearly gapless cell's index can be a fifth from the others'. In plain r²SCAN this cell's gap is 1.03 eV at Γ, but 0.90 eV on the spectrum's mesh, so a gap at Γ overstates its band gap.", "check_against_measurements": "None of these values has been checked against measurements.", "atoms_in_the_cell": {"Ga": 12, "Se": 74, "Te": 14}, "density_g_per_cm3": 4.569, "youngs_modulus_gpa": null, "mean_coordination": 2.44, "mean_bond_length_angstrom": 2.45, "formation_energy_ev_per_atom": -0.11, "static_dielectric_constant": 12.466, "refractive_index": 2.917, "tauc_gap_ev": 1.271, "bulk_modulus_gpa": null, "shear_modulus_gpa": null, "electronic_dielectric_constant": 8.374, "hse06_gap_between_levels_at_gamma_ev": 1.496, "failures": [], "structure_relaxed_by_dft": {"cubic_cell_side_angstrom": 14.545, "positions_angstrom": {"Ga": [[10.591, 11.904, 10.364], [1.891, 11.423, 6.427], [11.992, 14.423, 0.494], [13.708, 11.245, 4.957], [7.26, 5.738, 6.004], [2.256, 13.569, 3.401], [12.756, 10.425, 12.157], [13.368, 10.911, 8.705], [12.954, 14.462, 3.919], [5.893, 6.743, 2.156], [11.754, 7.674, 9.703], [7.59, 9.24, 5.322]], "Se": [[14.036, 14.516, 13.725], [0.709, 6.82, 3.077], [2.011, 7.1, 11.439], [13.869, 10.391, 14.219], [8.821, 10.845, 4.007], [5.433, 1.059, 10.885], [6.781, 3.923, 4.452], [7.242, 3.316, 0.744], [11.348, 7.964, 7.325], [10.383, 13.323, 13.564], [12.63, 12.729, 11.464], [2.854, 9.342, 11.699], [11.859, 1.765, 11.359], [9.001, 8.869, 1.155], [1.514, 8.121, 1.276], [11.846, 13.051, 2.397], [12.958, 13.24, 5.957], [3.889, 2.506, 2.465], [0.04, 9.867, 6.835], [3.92, 14.154, 5.107], [11.19, 8.143, 0.638], [0.416, 2.459, 8.824], [10.05, 2.509, 4.553], [4.168, 10.923, 6.761], [10.242, 10.145, 12.112], [1.463, 11.376, 4.001], [5.328, 9.854, 4.227], [3.778, 9.965, 8.876], [11.584, 6.509, 2.23], [6.054, 9.155, 2.033], [10.932, 2.488, 9.396], [9.058, 13.76, 10.445], [11.123, 2.159, 0.738], [5.621, 11.089, 10.044], [9.723, 4.699, 12.829], [1.236, 13.543, 7.41], [8.527, 13.179, 0.534], [6.305, 6.671, 9.076], [13.664, 9.092, 10.38], [4.407, 5.667, 0.591], [11.039, 10.999, 8.23], [7.059, 11.462, 8.292], [2.861, 6.195, 9.464], [6.723, 12.995, 13.634], [3.41, 13.24, 1.326], [12.593, 10.056, 3.158], [6.711, 8.926, 12.622], [7.698, 7.497, 14.208], [14.114, 5.887, 6.94], [4.778, 4.968, 9.962], [12.245, 2.238, 3.761], [9.152, 12.538, 5.595], [11.745, 5.75, 6.592], [5.988, 4.617, 13.77], [7.883, 9.323, 7.684], [14.425, 8.066, 14.094], [2.441, 1.93, 12.674], [3.16, 13.99, 8.808], [9.72, 8.208, 10.872], [5.803, 0.654, 13.193], [7.079, 2.47, 9.949], [0.372, 4.205, 5.584], [5.155, 6.697, 6.607], [4.444, 6.165, 4.191], [5.314, 2.939, 6.415], [0.122, 3.537, 0.956], [14.287, 12.964, 9.51], [8.127, 5.447, 8.285], [14.103, 2.239, 6.669], [0.842, 3.454, 11.885], [12.509, 5.408, 10.128], [8.651, 7.182, 4.703], [0.64, 0.77, 3.356], [8.858, 1.078, 3.082]], "Te": [[1.31, 1.263, 0.437], [5.18, 0.495, 1.811], [1.278, 5.043, 13.814], [12.934, 7.761, 4.115], [10.021, 0.201, 8.36], [3.274, 2.024, 5.159], [8.092, 5.235, 2.367], [9.851, 2.086, 13.066], [2.942, 1.948, 8.518], [7.443, 1.361, 7.604], [4.418, 9.539, 13.665], [7.489, 14.272, 4.758], [3.103, 8.355, 4.064], [12.13, 5.382, 12.625]]}}, "notes_on_the_results": {"why_null": "Values of youngs_modulus_gpa, bulk_modulus_gpa and shear_modulus_gpa that aren't known to be sound are left out."}, "run_times": ["melt and quench on a learned NEP in LAMMPS, and an anneal on PET-MAD-S 1.6, of which only 4 hot melts are used here, 6 runs (100 atoms): 840 to 1,135 s each on 4 vCPUs (AMD EPYC).", "r²SCAN+rVV10 dynamics in the DFT code, for one of a quench's four stages, 16 runs (100 atoms): 195 to 386 s each on one H100.", "r²SCAN+rVV10 relaxation, 4 runs (100 atoms): 167 to 405 s each on 8 vCPUs (AMD EPYC).", "r²SCAN optical spectrum and HSE06 levels in the DFT code, 4 runs (100 atoms): 143 to 516 s each on 16 vCPUs (AMD EPYC, Intel Xeon).", "r²SCAN+rVV10 elastic constants in the DFT code, with the ions' moves proposed by the learned potential PET-MAD-S 1.6, 3 runs (100 atoms): 205 to 451 s each on 16 vCPUs (AMD EPYC, Intel Xeon).", "r²SCAN response to a field in the DFT code, 2 runs (100 atoms): 22 to 24 s each on one H100.", "r²SCAN+rVV10 force constants in the DFT code, along moves proposed by the learned potential PET-MAD-S 1.6, 2 runs (100 atoms): 129 to 149 s each on 16 vCPUs (AMD EPYC).", "elastic constants in the DFT code, with no result: 160 s on 16 vCPUs (AMD EPYC)."]}